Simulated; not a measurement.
{"material": "amorphous CaO on Si₃Ge", "family": "amorphous insulators on silicon, germanium and other cubic channels", "design": {"channel": "Si3Ge", "host": "Ca", "guest": null, "share": 0.1, "nitrogen": 0}, "what": "band alignment of amorphous CaO and Si₃Ge(001), as the mean of 9 stacks", "method": "A stack is periodic, with two abrupt interfaces on Si₃Ge(001), and has no native oxide, interlayer or hydrogen. No fixed charge is added. The insulator has just enough extra anions to take the electrons of the faces' cut bonds. The channel is an unstrained, ordered cell of eight atoms, and not a random alloy. The insulator was melted and quenched between the faces by the learned potential PET-MAD, with every mass set to 25 u, under restraints that keep the channel whole, its back bonds free of anions, the anions apart and the film unpolarised. Then r²SCAN relaxed it for up to about eight steps at one k-point, with the channel's inner planes held, and lined up the two sides by the potentials at their atoms. The insulator's edges are medians over 4 cells of the glass alone, which PET-MAD quenched and r²SCAN relaxed. They are from PBE0 with 1/ε∞ of exact exchange, in one snapshot of PET-MAD's zero-point and 300 K vibrations. The channel's edges are HSE06's at r²SCAN's lattice, with the valence edge raised as spin–orbit coupling raises r²SCAN's. The code is our DFT code, but for the channel's lattice and spin–orbit shift and the glass's ε∞, which are VASP's. VASP is version 6.6.1, in our patched build r9 for the channel, and our patched build r10 for the permittivity. Stacks and cells of the glass are tested by their structures, with limits of our own, and those that fail are left out of the means. A stack fails if no chain of bonds leads through its insulator, if it holds a molecule of N₂, or if it partly crystallised. A cell of the glass fails for either of the last two reasons, and also counts as partly crystallised if neighbouring cations' bond-order vectors q₆ overlap by over 0.5 on average. One with a bond between two anions is also run in r²SCAN on 2×2×2 k-points, and fails unless it has a gap of at least 0.5 eV there. Any that fail several tests are counted under only one. The method's own check against measurements was made without these tests. PET-MAD gives forces in two ways, as the gradient of its energy and by a quicker direct prediction, which needn't agree with it. The glass alone was quenched with the gradient. The stacks, and the glasses in the method's own check against measurements, were quenched with the direct forces. On average, the middles of the stacks' films are 85% as dense as the glass. The optical permittivity is from r²SCAN in VASP.", "check_against_measurements": {"summary": "This method failed its check, against internal photoemission from one group on 12 channels and photoemission from seven groups on silicon. Between channels, a change in the insulator's conduction edge over the channel's valence edge was 0.68 eV off (root mean square), where 0.5 was allowed and predicting no change gives 0.70. A change of insulator was 0.69 eV off for electrons, against 0.64, and 0.87 for holes, against 0.92. Without silica, both were about twice as far off as predicting no change. Against internal photoemission, the conduction edges of insulators other than silica lay 0.5 eV too low on silicon, on average, and 0.5 eV too high on germanium. Barriers for holes were 0.7 eV too high on average, and Al₂O₃'s and HfO₂'s on silicon 0.9 to 2.3 eV too high. Nine of the alloy channels weren't compared, SiGe among them. The channel's gap, which the barrier for electrons subtracts, is unchecked, as are the density, the permittivity and the bonds.", "properties": {}}, "caveats": ["The potential feels no long-range field, and it sets where the ions near the interface end up, and so the interface's dipole. Melting eight pairs again in r²SCAN moved their mean barriers by up to 0.7 eV, and the standard errors leave that out.", "A stack has a gap if r²SCAN gives it over 0.3 eV at its one k-point. The others are averaged in, and the mean is unsound if they are the majority.", "By our own rule, a cell is partly crystallised if its cations' strongest Bragg peak is over half a perfect crystal's. Glassy ones have 0.15 to 0.4 of it, and some lie between.", "The hybrid's gaps of these glasses can miss those of real films by about 2 eV either way. Silica's is 9.9 eV against a measured 8.9 (Afanas'ev and Stesmans, 2000)."], "percent_of_stacks_with_a_gap": 88.889, "channel_gap_ev": 0.915, "values": {"electron_barrier_ev": 1.715, "hole_barrier_ev": 2.36, "insulator_gap_ev": 4.99, "density_g_cm3": 2.974, "optical_permittivity": 3.377}, "standard_errors_of_sampling": {"electron_barrier_ev": 0.097, "hole_barrier_ev": 0.083, "insulator_gap_ev": 0.072, "density_g_cm3": 0.023, "optical_permittivity": 0.011}, "standard_deviation_between_stacks_ev": 0.239, "with_the_glass_edges_from": {"r2scan": {"electron_barrier_ev": 1.168, "hole_barrier_ev": 1.157}, "hse06": {"electron_barrier_ev": 1.385, "hole_barrier_ev": 1.869}, "dielectric_dependent_pbe0_at_rest": {"electron_barrier_ev": 1.834, "hole_barrier_ev": 2.548}}, "tests_of_the_structures": {"stacks": {"calculated": 10, "passed": 9, "partly_crystallised": 1}, "cells_of_the_glass": {"calculated": 6, "passed": 4, "partly_crystallised": 2}}, "definitions": "The barrier for holes is the channel's valence edge less the insulator's, and that for electrons is the insulator's conduction edge less the channel's. By our own rule, the glass's valence edge passes over one filled level for every 20 anions, which in oxides usually puts it 0.2 to 0.7 eV under the highest, and with nitrogen can put it further. Its conduction edge passes over up to as many empty levels that are spread over fewer than ten atoms.", "run_times": ["r²SCAN and HSE06 on the channel's crystal in our DFT code (8 atoms): 120 s on 16 vCPUs (Intel Xeon).", "melt and quench of the insulator on the channel with PET-MAD, 10 runs (230 atoms): 826 to 1,241 s each on 16 vCPUs (AMD EPYC, Intel Xeon).", "r²SCAN relaxation of the stack in our DFT code, 10 runs (230 atoms): 203 to 537 s each on 16 vCPUs (Intel Xeon).", "melt, quench and vibrations of the glass with PET-MAD, on its energy's gradient, 6 runs (112 atoms): 2,857 to 2,943 s each on 4 vCPUs (AMD EPYC).", "r²SCAN relaxation of the glass in our DFT code, 6 runs (112 atoms): 102 to 581 s each on 16 vCPUs (AMD EPYC, Intel Xeon).", "levels of the glass in our DFT code, once with HSE06 and twice with dielectric-dependent PBE0, 6 runs (112 atoms): 280 to 497 s each on 16 vCPUs (AMD EPYC)."]}